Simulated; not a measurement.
{"formula": "Mg2GeSe4", "space_group": "Pnma", "property": "point defect", "of": {"defect": "Ge on Mg's site", "site": ["Mg", "4a", 0, 0, 0]}, "method": {"name": "HSE06 supercell at one k-point, with the atoms held where r²SCAN left them after a search in PBEsol, and corrected for its size", "program": "VASP 6.6.1, with our DFT code for the band gap and the permittivities, and pydefect 0.10.1 for the correction", "known_error": "This sort of defect wasn't checked systematically, but donors' levels deeper than 0.1 eV were 0.3 eV from measured ones on average, and anion vacancies' 0.5 eV."}, "notes": ["Charges from +2 to 0 were calculated, in a supercell of 56 atoms whose images lie 10.1 Å apart. There, at one mean-value k-point, away from Γ, VASP relaxed twelve defect structures with PBEsol, and then, with r²SCAN, the best at each charge that the defect held. A relaxation stops, often at its first step in the second functional, once it is predicted to gain under 4 meV more in the first or 8 meV in the second, and that gain is counted. One that runs out of steps may have up to 50 meV left. The size correction (after Kumagai and Oba) uses a static permittivity of 9.8 to 11.5 by axis. Of two sites it is on the one that is lowest at a charge of +2, by 0.23 eV in PBEsol. Its other charges were started only there, and on another site its levels may differ.", "Only the nearest neighbours are listed, so longer bonds may be left out.", "The remaining notes are on the crystal's structure and ground state.", "The gap in r²SCAN is typically 20 to 30% too narrow, by our tests."], "caution": "Some of these results are doubtful; see the notes after them.", "structure": {"cell": {"a": 13.503, "b": 7.856, "c": 6.341}, "sites": [["Mg", "4a", 0, 0, 0], ["Mg", "4c", 0.2312, 0.25, 0.4968], ["Ge", "4c", 0.4116, 0.25, 0.9108], ["Se", "4c", 0.0709, 0.25, 0.748], ["Se", "4c", 0.4073, 0.25, 0.2787], ["Se", "8d", 0.168, 0.5157, 0.2458]], "relaxed_in": "r²SCAN", "starting_structure": "a calculated one from the Materials Project"}, "values": {"host_band_gap_eV": 2.43, "stable_charges": [2, 1, 0], "further_charges_may_be_stable": true, "transition_levels": [{"charges": "+2/+1", "above_valence_band_eV": 0.48, "below_conduction_band_eV": 1.95}, {"charges": "+1/0", "above_valence_band_eV": 0.79, "below_conduction_band_eV": 1.64}]}, "ground_state": {"method": "r²SCAN", "program": "our DFT code", "energy_above_hull_meV_per_atom": 0, "magnetic_order": "none"}, "notes_on_the_results": {"notes": ["VASP then ran HSE06 on three of the defect's structures and on the perfect cell, with the atoms held. Those are the states that were stable in r²SCAN or might become so, and the hybrid hasn't tested any other charge. The valence-band top is the perfect cell's highest level, moved by r²SCAN's step from its k-point to the true top, and the gap of 2.4 eV is HSE06's by our DFT code.", "As the Fermi level rises through the gap, the defect's charge goes from +2 to +1, then 0. (+2/+1) lies 0.48 eV above the valence-band top and 1.95 eV below the conduction-band bottom. (+1/0) lies 0.79 eV above the valence-band top and 1.64 eV below the conduction-band bottom. No negative state was found to be stable in the gap.", "Counting from the valence-band top, the study from r²SCAN's energies, in the same gap, has (+2/+1) at 0.48 eV; (+1/0) at 0.86 eV.", "At a charge of +2, it has 6 Se at 2.60 to 2.64 Å, where Mg had 6 Se at 2.71 to 2.76 Å. At a charge of +1, with one unpaired electron and 70% of the atoms' spin on one Ge and four Se, it has 6 Se at 2.70 Å, where Mg had 6 Se at 2.71 to 2.76 Å. At a charge of 0, it has 6 Se at 2.77 to 2.81 Å, where Mg had 6 Se at 2.71 to 2.76 Å.", "No run was made at a negative charge, since the search stops where PBEsol shows no level of the defect's own for more electrons, so such a state isn't ruled out.", "HSE06 often makes so wide a gap too narrow, by a few tenths of an eV or, in the widest, by over 2 eV, so levels may lie further from one edge or both than is given, and one just inside the true gap may be missed.", "The remaining notes are on the crystal's structure and ground state.", "Learned potentials relaxed some other structures of this formula and put them higher, and DFT didn't calculate them, so one may still be lower."]}, "run_times": {"this_property": ["Our DFT code, r²SCAN single point (28 atoms, 18 k-points): 24 s on 4 vCPUs (AMD EPYC).", "Our DFT code, HSE06 single point with band energies (28 atoms, 18 k-points, bands at 1 k-point): 2.7 min on 32 vCPUs (AMD EPYC).", "Our DFT code, r²SCAN single point with band energies (28 atoms, 32 k-points, bands at 4 k-points): 13 s on 16 vCPUs (AMD EPYC).", "Our DFT code, r²SCAN DFPT Γ-point phonons, permittivity and Born charges with their ground state (28 atoms, 24 k-points, further k-points of its own for the field's response): 5.5 min on 16 vCPUs (AMD EPYC).", "pydefect, finite-size charge corrections, 11 runs: 2 to 3 s each on 4 vCPUs (AMD EPYC), summing to 30 s.", "Its runs, timed or not, include those on the perfect crystal, and the semilocal search for the defect's structures."]}}